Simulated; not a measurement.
{"formula": "Ba2MgZn3In4", "space_group": "P-4m2", "property": "optical response and colour of a metal", "method": {"name": "r²SCAN", "program": "dft", "known_error": "In our tests on 21 metals, its reflectance near 633 nm missed the measured one by 4 percentage points in the median, but by 19 to 28 in copper, TiN and AuAl₂, and in an earlier test by 38 in VN."}, "notes": ["The spectrum is that of independent particles, without local fields or spin–orbit coupling. The free electrons' damping isn't calculated, but taken as 0.1 eV. The transitions between bands are smeared by 0.1 eV, and their lifetimes, which would smooth peaks and dips, are left out.", "A reflectance is a flat surface's at normal incidence, and the colour is that of its mirror reflection in daylight. They and ε are means over polarisations. The film is free-standing and has that mean ε, and the sunlight is AM1.5G. The sphere is far smaller than the wavelength, and a value for a range is a mean over photon energy. The dip is the lowest clear local minimum from 390 to 750 nm, and its place is only rough.", "The lowest plasmon is taken as the first energy at which ε₁ rises through zero with an ε₂ under 2, or under 5 if that zero is sharp. The strongest peak of energy loss can lie far higher. Over 8 eV ε₁ often grazes zero, so the plasmon can be many eV wide, and another zero could have counted. Its energy hasn't been tested against measurement."], "structure": {"cell": {"a": 4.733, "c": 11.792}, "sites": [["Ba", "2g", 0, 0.5, 0.2534], ["Mg", "1a", 0, 0, 0], ["Zn", "1b", 0.5, 0.5, 0], ["Zn", "2g", 0, 0.5, 0.6328], ["In", "1c", 0.5, 0.5, 0.5], ["In", "1d", 0, 0, 0.5], ["In", "2g", 0, 0.5, 0.8644]], "relaxed_in": "r²SCAN", "starting_structure": "a calculated one from the Alexandria database"}, "values": {"unscreened_plasma_energy_of_free_electrons_eV": 4.96, "least_unscreened_plasma_energy_over_polarisations_eV": 4.7, "polarisation_of_plasmon_and_onset": "none, as they are those of the mean ε", "lowest_plasmon_eV": 10.54, "interband_onset_eV": null, "reflectance_percent": {"450 nm": 57, "550 nm": 53, "633 nm": 56, "650 nm": 55}, "permittivity_at_633_nm": {"ε1": -2.6, "ε2": 19}, "dip_in_reflectance": {"wavelength_nm": 700, "reflectance_percent": 52}, "interband_ε2": {"0.5 eV": 35, "0.75 eV": 26, "1 eV": 21, "1.25 eV": 19, "1.5 eV": 19, "2 eV": 18, "3 eV": 12, "5 eV": 4.1}, "plasmonic_quality_−ε1/ε2_at_633_nm": 0.14, "colour_CIELAB": {"L*": 78, "a*": 2, "b*": -2, "C*": 3}, "sunlight_absorbed_by_an_opaque_piece_percent": 40, "daylight_through_a_10_nm_film_percent": 25, "width_of_hyperbolic_range_eV": 0.0, "absorption_of_a_small_sphere_in_water_um2_per_um3": {"400 to 700 nm": 16, "700 to 1350 nm": 7.1}, "mean_interband_ε2_from_800_to_2500_nm": 23}, "ground_state": {"method": "r²SCAN", "program": "dft", "energy_above_hull_meV_per_atom": 62, "magnetic_order": "none"}, "notes_on_the_results": {"notes": ["The free electrons' plasma energy is 4.96 eV (5.1 across c and 4.7 along c). With the transitions between bands, the lowest plasmon lies at 10.54 eV, where the mean ε₁ rises through zero and ε₂, with the free electrons' part, is 0.44.", "The mean ε₂ of the transitions between bands is already over 1 at 0.3 eV, the lowest energy that is looked at, so no onset is given. A clear window, in which it stays under 1 just above the plasmon, is looked for only where the plasmon lies under 5 eV.", "At 633 nm, by axis, ε is −4.3 + 21i across c and 0.63 + 16i along c. Depending on the polarisation, it reflects 58% across c and 50% along c, a contrast of 9 points by the unrounded values.", "The absorption of a small sphere of it in water has no strong, clear peak between 0.5 and 5 eV, but rises to 127 μm² per μm³ by 5 eV. The sphere's plasmon needs ε₁ near −3.5 and a small ε₂.", "From 1.63 eV to 2.03 eV, ε₁ is negative for one polarisation and positive for another. But to count as hyperbolic it has to be larger in size than ε₂ in both, and no such range is 0.05 eV wide. Within that stretch it comes nearest at 1.72 eV, where ε is −2.2 + 20i across c and 1.6 + 14i along c."]}, "run_times": {"this_property": ["r²SCAN single point with independent-particle optics (10 atoms, 256 k-points, 128-point k-mesh for the optics, 144 bands, k·p interpolation between the k-points): 2.4 min on 4 vCPUs (AMD EPYC)."]}}